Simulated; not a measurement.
{"formula": "LaFeGa", "space_group": "C2/m", "property": "relaxed structure and formation energy", "method": {"name": "r²SCAN", "program": "dft", "known_error": "On magnetic metals in our tests, it missed measured formation enthalpies by 0.08 eV per atom and volumes by 2% on average. Its competing phases and elements may have used any of our builds. Put on one zero, their energies agreed within 0.13 meV per atom in nine of ten, but about one magnetic run in fifty ended in another state."}, "notes": ["A learned potential took the relaxation's first steps, and DFT finished it. No distortion of lower symmetry was looked for, except any that an order of spins or orbitals brings, so the crystal may be unstable against one.", "The hull is built from a list of measured and predicted phases of these elements, in the same method. Most of those were relaxed by a learned potential and then loosely by DFT, which in a few left the potential's cell as it was.", "In our tests the cohesive energies of 22 transition metals missed by 0.4 eV per atom on average, and a compound carries its elements' errors in proportion.", "The states at the Fermi level are averaged over about 0.1 eV.", "The formation energy is relative to double hcp La, ferromagnetic bcc Fe and α-Ga.", "r²SCAN puts the magnetic metals Cr, Fe and Co too low in energy beside many of their compounds, so one that has been made can seem unstable, most of all where that element is among its competing phases. In our tests, the formation energies of CoSb, Co₂P, Zr₂Co, HfCo₂, FeGe, FeSi and Cr₃Si lay about 0.1 to 0.2 eV per atom above measured ones, but those of Pt's alloys with Cr or Fe (CrPt₃, FePt, FePt₃ and Fe₃Pt) lay about as far below.", "r²SCAN can give a metal moments that are too large, or that the real one lacks, and can choose the wrong order."], "values": {"formation_energy_eV_per_atom": -0.276, "energy_above_hull_meV_per_atom": 184, "cohesive_energy_eV_per_atom": 4.09, "band_gap_eV": 0.0, "states_at_fermi_level_per_eV_per_atom": 0.5, "unenhanced_sommerfeld_coefficient_mJ_per_K2_per_mol_of_atoms": 1.18, "density_g_per_cm3": 6.78, "volume_Å3_per_atom": 21.59, "magnetic_order": "ferromagnetic", "kind_of_order_is_decided_in_this_method": true, "net_moment_μB_per_formula_unit": 1.75, "dimensions_of_bonding": 3, "is_polar": false, "nearest_neighbours_Å": {"Fe–Fe": 2.47, "Fe–Ga": 2.49, "La–Fe": 2.74}, "neighbours": {"La": "5 Fe (2 at 2.74 to 2.97 and 3 at 3.40 to 3.78 Å), 7 Ga at 3.23 to 3.75 Å and 4 La (1 at 3.58, 1 at 3.92 and 2 at 3.96 Å)", "Fe": "2 Fe at 2.47 Å, 3 Ga at 2.49 Å and 4 La (1 at 2.74, 1 at 2.97 and 2 at 3.40 Å)", "Ga": "3 Fe at 2.49 Å, 1 Ga at 3.19 Å and 6 La (2 at 3.23, 2 at 3.35 and 2 at 3.41 Å)"}, "lowest_mixture_of_other_formulas": [{"formula": "LaGa", "space_group": "Cmcm", "share_of_atoms": 0.667, "formation_energy_eV_per_atom": -0.69, "structure_is_from": "the Materials Project"}, {"formula": "Fe", "share_of_atoms": 0.333}], "energy_above_that_mixture_meV_per_atom": 184}, "structure": {"cell": {"a": 11.953, "b": 4.213, "c": 5.271, "beta": 102.53}, "sites": [["La", "4i", 0.114, 0, 0.3294], ["Fe", "4i", 0.2081, 0, 0.8999], ["Ga", "4i", 0.4059, 0, 0.1735]], "relaxed_in": "r²SCAN", "before_relaxation": {"source": "a calculated one from the Alexandria database", "space_group": "C2/m", "cell": {"a": 11.714, "b": 4.26, "c": 5.146, "beta": 102.41}, "sites": [["La", "4i", 0.1198, 0, 0.3229], ["Fe", "4i", 0.2064, 0, 0.8997], ["Ga", "4i", 0.4092, 0, 0.1844]]}}, "notes_on_the_results": {"notes": ["Another structure of this formula, one built by analogy with a form of LaNiGa, in space group P2_1/c, lies 34 meV per atom above the crystal."]}, "run_times": {"relaxation_and_ground_state": ["The learned potential PET-OMat, first guess at the structure, which DFT may not use (6 atoms): 11 s on 4 vCPUs (AMD EPYC).", "r²SCAN single point, 3 runs: from 9 s (6 atoms, 405 k-points, light settings) to 18 s (12 atoms, 40 k-points, spin-polarised) on 4 vCPUs, summing to 39 s.", "r²SCAN single point, 23 runs (spin-polarised): from 7 s (6 atoms, 360 k-points, light settings) to 46 s (12 atoms, 200 k-points, light settings) on 16 vCPUs, summing to 6.5 min.", "r²SCAN relaxation, 6 runs (spin-polarised): from 16 s (6 atoms, 288 k-points, 8 steps) to 43 s (12 atoms, 168 k-points, 9 steps) on 16 vCPUs (AMD EPYC), summing to 3.1 min.", "r²SCAN single point with band energies (6 atoms, 768 k-points, bands at 524 k-points, spin-polarised): 22 s on 16 vCPUs (AMD EPYC).", "Together these used 2.7 vCPU-hours."]}}